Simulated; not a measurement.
{"formula": "Ho2Ni2Al", "space_group": "Immm", "property": "orbital make-up of the electronic states", "method": {"name": "r²SCAN, with Löwdin's projections of the states", "program": "our DFT code", "known_error": "In our tests on 61 crystals, our DFT code and VASP agreed within 0.05 eV on a centre and 1 point on a share nine times in ten, but another choice of orbitals often changes a share by 10 to 60% of itself, and typically moves a centre by 0.1 eV, or by 0.3 for an early metal's d and 0.7 for a metal's p."}, "notes": ["Our DFT code projects the states on free atoms' orbitals, made orthogonal by Löwdin's method, and our own script averages over energy, so counts and shares are approximate.", "A shell's centre is the mean energy of the middle 80% of its filled states, over all its element's atoms, and its marks are the means around their 10% and 90% points. Its count includes its share of the bonds, so a formally empty shell has one too.", "Energies are from the Fermi level, and states are counted down to −12 eV, or −17 for Ho 5d and Al 3p. A shell may have gaps between its marks, so its centre is a mean and needn't be a level. Weight in a distant band can pull a mark far out, and the centre too.", "Densities of states are of both spins, and are converged to about 5%, except beside narrow peaks and in dips. Those at the Fermi level are averaged over about 0.1 eV, so beside a steep edge they take in its tail.", "The rest of the states lies in shells that aren't named, such as most elements' outer s, or in no orbital, as between the atoms. Most metals' empty p shells aren't projected on, so their neighbours' counts and shares take in part of that weight.", "The d shell of Ho is wide enough to take in part of the neighbours' states, so its weight in the filled states and at the Fermi level can be too high.", "The remaining notes are on the crystal's structure and ground state.", "Ho is calculated as trivalent, with its 4f electrons held in the core, so their moment and levels are left out. Its PAW file is pslibrary's, regenerated with an added f projector that was set by agreement with VASP."], "caution": "The crystal's structure or ground state is in some doubt; see the notes after the results.", "structure": {"cell": {"a": 4.148, "b": 5.338, "c": 8.211}, "sites": [["Ho", "4i", 0, 0, 0.2977], ["Ni", "4g", 0, 0.2665, 0], ["Al", "2b", 0, 0.5, 0.5]], "relaxed_in": "r²SCAN", "starting_structure": "a calculated one from the Materials Project"}, "values": {"filled_shells": {"Ho 5d": {"electrons_per_atom": 2.2, "centre_eV": -2.3, "lower_mark_eV": -4.9, "upper_mark_eV": -0.4}, "Ni 3d": {"electrons_per_atom": 8.9, "centre_eV": -2.06, "lower_mark_eV": -2.9, "upper_mark_eV": -1.1}, "Al 3p": {"electrons_per_atom": 2.5, "centre_eV": -2.59, "lower_mark_eV": -4.8, "upper_mark_eV": -0.3}}, "states_at_the_fermi_level_per_eV_per_atom": 0.55, "mean_states_per_eV_per_atom_in_ranges_from_the_fermi_level": {"−1.5 to 0 eV": 0.82, "−0.3 to 0 eV": 0.7, "0 to 0.3 eV": 0.63, "0 to 1.5 eV": 0.78}, "shares_at_the_fermi_level_percent": {"Ho 5d": 36, "Ni 3d": 32, "Al 3p": 22, "the rest": 10}, "states_at_the_fermi_level_per_eV_per_atom_of_its_element": {"Ho 5d": 0.5, "Ni 3d": 0.44, "Al 3p": 0.6}}, "ground_state": {"method": "r²SCAN", "program": "our DFT code", "energy_above_hull_meV_per_atom": 0, "magnetic_order_without_4f_moments": "none"}, "notes_on_the_results": {"notes": ["Within 1.5 eV of the Fermi level the density of states, per eV and atom and averaged over about 0.1 eV, is highest (1.59) at −1.35 eV. Within 1.5 eV of the Fermi level it is lowest (0.54) at +0.05 eV.", "The remaining notes are on the crystal's structure and ground state.", "Learned potentials relaxed some other structures of this formula and put them higher, and DFT didn't calculate them, so one may still be lower."]}, "run_times": {"this_property": ["Our DFT code, r²SCAN single point with density of states (5 atoms, 11×11×11 k-mesh, 20×20×20 k-mesh for the density of states): 22 s on 16 vCPUs (AMD EPYC)."]}}